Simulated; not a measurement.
{"formula": "NiF2", "space_group": "P4_2/mnm", "property": "relaxed structure and ground state", "method": {"name": "MS2", "program": "VASP 6.6.1", "in_general": "The crystal is relaxed with density functional theory in VASP, a plane-wave PAW code, using MS2, a meta-GGA functional, with spin. DFT starts from a learned potential's guess (PET-MAD or PET-OMat) where that lies near the starting structure, and from the starting structure too where the guess goes far. A few collinear magnetic orders are tried wherever a moment survives, and the relaxation keeps the starting symmetry unless such an order lowers it. All this is at 0 K, for perfectly ordered crystals, without zero-point energy, spin–orbit coupling, a Hubbard U or long-range dispersion forces. VASP gives the energies, forces and stresses, and our own optimiser moves the atoms and the cell, with the stress corrected for the finite cutoff. In our tests, runs on one structure settled in states up to 0.17 eV per atom apart, and volumes were up to 8% too small."}, "structure": {"cell": {"a": 4.659, "c": 3.066}, "sites": [["Ni", "2a", 0, 0, 0], ["F", "4f", 0.3031, 0.3031, 0]], "relaxed_in": "MS2", "starting_structure": "a measured one from the Crystallography Open Database", "before_relaxation": {"space_group": "P4_2/mnm", "cell": {"a": 4.65, "c": 3.084}, "sites": [["Ni", "2a", 0, 0, 0], ["F", "4f", 0.3036, 0.3036, 0]]}}, "values": {"volume_Å3_per_atom": 11.09, "density_g_per_cm3": 4.82, "formation_energy_eV_per_atom": -2.015, "band_gap_eV": 3.15, "least_direct_gap_eV": 3.15, "magnetic_order": "antiferromagnetic", "net_spin_moment_μB_per_formula_unit": 0.0, "largest_atomic_spin_moment_μB": 1.69}, "measured": ["Measured at an unlisted temperature: a = 4.650 Å and c = 3.084 Å (Costa et al., Acta Crystallographica B, 1993; COD 2100985). The relaxed volume is 0.2% smaller. In the measured cell, the relaxed fractional coordinates put every atom within 0.01 Å of its measured place."], "notes_on_the_results": {"notes": ["Relaxed NiF₂: space group P4_2/mnm, 6 atoms in the primitive cell, 11.09 Å³ per atom, 4.82 g/cm³", "Neighbours: Ni has 6 F (2 at 2.00 and 4 at 2.01 Å) [NiF₆ octahedron, angles 80 to 100°]. F has 3 Ni (1 at 2.00 and 2 at 2.01 Å). The shortest Ni–Ni distance is 3.07 Å.", "Formation energy: −2.015 eV per atom, from ferromagnetic fcc Ni (space group Fm-3m) and F₂ molecules.", "Magnetism: antiferromagnetic, with no net moment. Spins are parallel out to 3.07 Å, and opposed in all of the Ni–Ni pairs at 3.63 Å and in none at 4.66 Å. The spins form alternating (100) layers, 2.3 Å apart. The moments within atomic spheres, whose radii are about 0.4 of each atom's shortest bond and so grow with it, are Ni ±1.69, F ±0.03 μB.", "This is the lowest state found from ten collinear starts. On the structure relaxed from parallel spins, rougher runs with fewer k-points give the states these energies in meV per Ni, by the share of Ni–Ni pairs that are opposed: this order (none at 3.08 Å, all at 3.63 Å and none at 4.65 Å), −35; half at 3.08 Å, 3/4 at 3.63 Å and none at 4.65 Å, −28; all at 3.08 Å, half at 3.63 Å and all at 4.65 Å, −21; all at 3.08 Å, half at 3.63 Å and half at 4.65 Å, −20; parallel, 0. With each relaxed and with the full k-points, this state lies 36 meV per Ni below parallel spins. The list leaves out further states, from −20 up.", "Band gap (MS2): 3.15 eV, direct, at M. The valence bands are as high at Γ, to within 0.01 eV."]}, "run_times": {"this_calculation": ["VASP, MS2 single point, 14 runs: from 58 s (6 atoms, 72 k-points, light settings) to 8.6 min (12 atoms, 32 k-points, spin-polarised, light settings) on 4 vCPUs, summing to 55 min.", "The learned potential PET-OMat, finite-difference Hessian to precondition DFT's relaxation, 2 runs (6 atoms): 7 to 8 s each on 4 vCPUs (Intel Xeon).", "VASP, MS2 relaxation, 2 runs (6 atoms, spin-polarised, 3 steps): 4.8 min (300 k-points) and 5.5 min (72 k-points) on 16 vCPUs (AMD EPYC).", "VASP, MS2 single point with band energies (6 atoms, 300 k-points, bands at 191 k-points, spin-polarised): 4.9 min on 16 vCPUs (Intel Xeon).", "Together these used 7.7 vCPU-hours."]}}